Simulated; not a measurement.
{"formula": "MnS", "space_group": "P6_3mc", "property": "magnetic ordering temperature, exchange couplings and magnons", "method": {"name": "r²SCAN linear response, with a classical Monte Carlo", "program": "The DFT code and UppASD 6.0.2", "known_error": "On insulators it came within a fifth of the measured ordering temperature for 10 of 16 in our first test, but within a quarter for only 3 of 11 in a second, where it gave 0.5 to 5 times the measured one."}, "notes": ["These values belong to the calculated collinear order, which may well not be the real one, and another order would have others.", "The spins are turned slightly, with all the electrons free to relax, and the energy is mapped on E = −Σ J e·e over pairs of unit vectors, so a positive J favours parallel spins.", "The response is on a k-mesh of 54 points, with 172 empty bands and a smearing of 0.05 eV.", "The model leaves out anisotropy, which can hold a collinear order against a small gain.", "The Curie–Weiss temperature is much rougher than an ordering temperature, and can have the wrong sign where couplings compete.", "A coupling's neighbours are the number of such pairs that an atom of its first site has, on average.", "With the same couplings, quantum spins S would have mean-field and Curie–Weiss temperatures (S + 1)/S times as large as these classical ones.", "For Cr, Mn, Fe and Ni, r²SCAN's couplings are about 1.1 to 1.7 times too strong (judging by Alaei et al., arXiv:2504.15764). Classical spins order too low, which partly hides that in the temperature.", "The remaining notes are on the crystal's structure and ground state.", "r²SCAN can choose the wrong magnetic order, or give one to a crystal that really has none."], "caution": "Some of these results are doubtful; see the notes after them.", "structure": {"cell": {"a": 3.92, "c": 6.426}, "sites": [["Mn", "2b", "1/3", "2/3", 0], ["S", "2b", "1/3", "2/3", 0.3744]], "relaxed_in": "r²SCAN", "starting_structure": "a calculated one from the Materials Project"}, "values": {"neel_temperature_K": null, "mean_field_temperature_K": null, "curie_weiss_temperature_K": -937, "model_keeps_the_order": false, "magnon_bandwidth_meV": null, "mean_spins_with_what_they_induce_μB": {"Mn": 4.78}, "chief_couplings": [{"pair": "Mn–Mn", "distance_Å": 3.93, "neighbours": 12, "spins": "67% opposed", "J_meV": -20.3}, {"pair": "Mn–Mn", "distance_Å": 6.43, "neighbours": 2, "spins": "parallel", "J_meV": -0.9}, {"pair": "Mn–Mn", "distance_Å": 6.79, "neighbours": 18, "spins": "33% opposed", "J_meV": {"from": 0.06, "to": 0.49}}]}, "measured": ["The measured magnetic order is antiferromagnetic, at low temperature (quoted by Capetti et al., Beilstein Journal of Nanotechnology, 2015).", "The measured Néel temperature is about 80 K (quoted by Capetti et al., Beilstein Journal of Nanotechnology, 2015).", "A real order can be non-collinear, or repeat over a longer distance than any of the few arrangements that are calculated.", "Measured: Curie-Weiss temperature -938 K (γ)."], "ground_state": {"method": "r²SCAN", "program": "dft", "energy_above_hull_meV_per_atom": 0, "magnetic_order": "antiferromagnetic"}, "notes_on_the_results": {"notes": ["In this calculation it is an insulator.", "All of one atom's couplings add up to: Mn +89.8 meV. In such a sum each counts as positive where it favours this order. The model fades them out between 7 and 14 Å, and each sum is of the faded ones, though the chief couplings are given whole. Pairs that the crystal's symmetry relates have different couplings in this order, which no Heisenberg model on a rigid lattice would give. One cause may be that the order strains the cell, so that the pairs' lengths differ from those listed by up to 0.02 Å. The couplings are therefore averaged for all but the magnons, and then add up to: Mn +81.4 meV. In the model, parallel spins lie 162 meV per spin above this order, with the structure held.", "Cooled in UppASD, the model ends in a spiral or canted state, 0.46 meV per spin below this order. That gain is 1.1% of the cooled state's energy. In that state the Mn–Mn pairs at 3.93 Å that are opposed in this order have a mean cosine of −0.50, and the Mn–Mn pairs at 3.93 Å that are parallel in this order have a mean cosine of 0.00.", "In a classical Monte Carlo (UppASD) the cooled state orders at 98 K, against 318 K in mean field. Since that state isn't the collinear order that was calculated, neither of its temperatures is given as a value. Couplings from small turns may not hold so far from the calculated order, so they suggest only that turning some spins would lower it.", "The remaining notes are on the crystal's structure and ground state.", "In its magnetic order, a distortion strains the crystal by up to 0.3%, which is averaged out in the structure that is given.", "Without a U, the gap in r²SCAN of a compound with moments on an open d shell can be several times too narrow."]}, "run_times": {"this_property": ["r²SCAN single point (16 atoms, 48 k-points, spin-polarised, light settings): 20 s on 4 vCPUs (AMD EPYC).", "r²SCAN single point with exchange couplings (16 atoms, 54 k-points, spin-polarised): 6.7 min on 16 vCPUs (AMD EPYC).", "UppASD, classical Heisenberg Monte Carlo temperature scan with the model's ground state and spin waves (8 spins and 1,072 couplings per cell, supercells of some thousands of spins): 43 s on 16 vCPUs (AMD EPYC).", "Together these used 2.0 vCPU-hours."]}}